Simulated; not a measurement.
{"property": "cleavage", "host": "MoC", "host_structure": "WC-type", "plane": "(1 0 -1 0)", "series": ["The cleavage of WC-type MoC", "The cleavage of WC-type crystals on (1 0 -1 0)"], "definition": "The work of separation is the energy to part the crystal at a cut, per unit area, and so is the sum of the two new faces' energies. The rigid one moves the two sides apart with no atom relaxed, and the traction is its slope with the opening. The cut is the one with the lowest relaxed work that was found in the plane's own cell, and the lowest work also counts any wider cell that was searched. Griffith's toughness is the stress intensity at which a sharp mode-I crack on this plane releases the lowest work, by anisotropic elasticity in plane strain. It is given as a range over the directions of the crack's front. It leaves out lattice trapping and plastic flow, so a ductile metal's real toughness is far higher. The z axis is the plane's normal, so a slab's upper face is (1 0 -1 0).", "method": "r²SCAN in VASP 6.6.1 (a patched build), on 14 atoms that are 17.7 Å thick, in a cell of 2.82 × 2.91 Å, with about 12.5 Å of vacuum once they're apart. The learned potential PET-MAD ranked 3 cuts of the plane's own cell, and searched the lowest for other forms, in 62 relaxations from shakes and bursts of heat. It searched 3 doubled cells and the 2×2 one likewise, for reconstructions and stepped cuts, in 2409 more. r²SCAN then relaxed the starts that are listed, and every value and structure here is DFT's. No atom was added or removed, and a reconstruction of a longer period would be missed. Proposed forms in which a layer peels off were left out, since in a metastable crystal they begin another phase. So were clean faces on which the search's heat or hard shakes had put an atom on another element's site, or sunk one metal below another, which takes diffusion. The slab's middle, with 4 of its atoms, was held as in the crystal. The rest was relaxed on 98 k-points, and the energy is on 256 k-points, with Methfessel–Paxton smearing of 0.2 eV and, where its faces differ, a dipole correction. A relaxation had that only if the slab has a gap and its two vacuum levels differ by over 1 eV. The closed cell has the same points in the plane, and its cut was opened by lengthening its third vector, with fewer points along that as it opens, which can move the curve's tail by up to 3% of the work. All values are from plane waves to 600 eV and the PAW datasets Mo_sv_GW and C_GW_new. Stresses were corrected for the basis's Pulay stress. Moments, parallel on each face, were tried on any d elements among the atoms that lose bonds, and then also on any C or N that loses about three or more. A magnetic state is given if it's over 4 meV lower, so where moments are just setting in, a traction can be too high by a few per cent of the peak. PBEsol, RPBE and r²SCAN+rVV10 repeated the key energies, and the traction at r²SCAN's peak, as single points on its structures, strained to their own lattices, but for r²SCAN+rVV10, which is on r²SCAN's. The other functionals had the starting moments of r²SCAN's magnetic states, and tried no others. Bader's charges are from critic2. Neighbours are listed out to 2.68 Å, or to 1.22 times the nearest one's distance if that is more, and gaps are those on the k-mesh. There is no spin–orbit coupling, zero-point motion or temperature.", "known_errors": "The main method missed its check against published measurements, most of them taken from abstracts or at second hand: Griffith's toughness was off by 64% (1.3 MPa√m) at the median of 12 measured planes of metallic crystals, and too low in 9, as plastic flow adds to the real one, and the order was right in 60% of the pairs whose measurements differ by over 30%. The plane of lowest toughness was one that is seen to cleave most readily in 36 of 47 crystals. In a sample of planes, a finer k-mesh or a thicker slab moved the work by under 1%, but by 3% where a face reconstructs deeply. Single points in a second code, our DFT code, on the same structures gave most works within 2%, and all within about 4%. With dispersion a slab still attracts its images: twice the vacuum raised such functionals' works by up to 0.013 J/m², which is 3% of a layered crystal's. A harder search of the wider cells was then added wherever a wider form competes, except in metallic elements, but such a plane may have a still lower one. The traction is that of the cut of the lowest rigid work, and on the learned potential another cut's peak is over 10% lower in 4% of planes.", "rigid_work_of_separation_J_per_m2": {"r2SCAN": 7.74, "PBEsol": 7.92, "RPBE": 6.69, "r2SCAN+rVV10": 8.46}, "relaxed_work_of_separation_J_per_m2": {"r2SCAN": 6.72, "PBEsol": 6.96, "RPBE": 5.62, "r2SCAN+rVV10": 7.46}, "relaxed_work_of_separation_in_a_wider_cell_J_per_m2": {"r2SCAN": 6.09, "PBEsol": 6.43, "RPBE": 5.14, "r2SCAN+rVV10": 6.85}, "agreement_on_the_lowest_work": "The methods span 1.71 J/m², or 28% of their mean size.", "peak_traction_GPa": {"r2SCAN": 58.1, "PBEsol": 60.9, "RPBE": 53.1, "r2SCAN+rVV10": 60.1}, "agreement_on_the_traction": "The methods span 7.8 GPa, or 13% of their mean size.", "opening_at_the_peak_r2SCAN_ang": 0.53, "Griffith_toughness_r2SCAN_MPa_sqrt_m": [1.88, 1.99], "stiffness_along_the_normal_r2SCAN_GPa": 651, "cut": {"bonds_broken_in_the_cell": "2 Mo–C of 2.19 Å", "outermost_atoms": "1 C on the upper face and 1 Mo on the lower", "gap_between_its_atomic_planes_ang": 1.68, "bonds_broken_per_nm2": 24.4, "rigid_work_per_broken_bond_r2SCAN_eV": 1.98}, "perfect_crystal_r2SCAN": {"space_group": "P-6m2 (187)", "conventional_cell_to_which_the_indices_refer": {"a_ang": 2.912, "c_ang": 2.818, "gamma": 120.0}, "atoms": [{"element": "Mo", "neighbours_ang": "6 C at 2.193", "bader_charge_e": 1.32}, {"element": "C", "neighbours_ang": "6 Mo at 2.193", "bader_charge_e": -1.32}]}, "rigid_opening_r2SCAN": {"columns": ["opening_ang", "energy_J_per_m2", "traction_GPa"], "rows": ["0 | 0.0 | -0.01", "0.15 | 0.281 | 33.9", "0.3 | 0.935 | 50.9", "0.45 | 1.763 | 57.4", "0.53 | 2.224 | 58.1", "0.6 | 2.629 | 57.7", "0.8 | 3.743 | 52.8", "1.05 | 4.941 | 42.6", "1.4 | 6.165 | 27.6", "1.9 | 7.134 | 12.3", "2.6 | 7.57 | 2.58", "3.6 | 7.697 | 0.53", "apart | 7.743 | –"]}, "starts_on_the_coarser_mesh_r2SCAN": [{"start": "the rigid cut", "work_J_per_m2": 7.06}, {"start": "the potential's lowest", "work_J_per_m2": 6.72, "ended": "as the one given"}, {"start": "a shake of the best", "work_J_per_m2": 6.72}, {"start": "the potential's lowest", "cells": 4, "cut": "another, which is stepped", "work_J_per_m2": 6.09, "ended": "as the one given"}, {"start": "the potential's lowest", "cells": 2, "cut": "another, which is stepped", "work_J_per_m2": 6.33}], "relaxed_slab_r2SCAN": {"work_function_eV": {"upper_face": 5.36, "lower_face": 4.7}, "outermost_atoms_of_the_upper_face": [{"element": "C", "depth_ang": 0.0, "moved_outwards_ang": -0.24, "moved_sideways_ang": 0.0, "neighbours_ang": "4 Mo at 2.110", "bader_charge_e": -1.08}, {"element": "Mo", "depth_ang": 0.59, "moved_outwards_ang": 0.01, "moved_sideways_ang": 0.0, "neighbours_ang": "4 C at 2.110, 2 C at 2.220", "bader_charge_e": 1.47}, {"element": "C", "depth_ang": 2.3, "moved_outwards_ang": -0.02, "moved_sideways_ang": 0.0, "neighbours_ang": "4 Mo at 2.186, 2 Mo at 2.220", "bader_charge_e": -1.28}], "outermost_atoms_of_the_lower_face": [{"element": "C", "depth_ang": 0.0, "moved_outwards_ang": 0.84, "moved_sideways_ang": 1.41, "neighbours_ang": "4 Mo at 2.063, 1 Mo at 2.519", "bader_charge_e": -1.31}, {"element": "Mo", "depth_ang": 0.39, "moved_outwards_ang": -0.38, "moved_sideways_ang": 1.41, "neighbours_ang": "4 C at 2.063", "bader_charge_e": 1.2}], "structure": {"cell_ang": [[2.818, 0.0, 0.0], [0.0, 2.912, 0.0], [0.0, 0.0, 28.5]], "atoms_ang": ["Mo 1.410 -1.455 6.633", "C 0.001 0.001 6.246", "Mo 0.001 -2.911 8.765", "C -1.408 -1.455 9.591", "Mo 0.001 -4.367 11.287", "C -1.408 -2.911 12.134", "Mo 0.001 -5.823 13.815", "C -1.408 -4.367 14.655", "Mo 0.001 -7.278 16.336", "C -1.408 -5.823 17.175", "Mo 0.001 -8.734 18.855", "C -1.408 -7.278 19.676", "Mo 0.001 -10.190 21.392", "C -1.408 -8.734 21.981"]}}, "slab_in_the_wider_cell_r2SCAN": {"cell": "5.64 × 5.82 Å", "sort": "a stepped cut, which shares the atoms otherwise between the sides", "work_function_eV": {"upper_face": 5.22, "lower_face": 4.92}, "outermost_atoms_of_the_upper_face": [{"element": "C", "depth_ang": 0.0, "neighbours_ang": "4 Mo at 2.138", "bader_charge_e": -1.21}, {"element": "C", "depth_ang": 0.03, "neighbours_ang": "4 Mo at 2.122", "bader_charge_e": -1.23}, {"element": "C", "depth_ang": 0.17, "neighbours_ang": "4 Mo at 2.054, 2 C at 2.630", "bader_charge_e": -1.02}, {"element": "Mo", "depth_ang": 0.67, "neighbours_ang": "1 C at 2.054, 1 C at 2.122, 1 C at 2.138, 2 C at 2.183", "bader_charge_e": 1.29}, {"element": "C", "depth_ang": 2.32, "neighbours_ang": "2 Mo at 2.181, 2 Mo at 2.193, 2 Mo at 2.209", "bader_charge_e": -1.32}], "outermost_atoms_of_the_lower_face": [{"element": "C", "depth_ang": 0.0, "neighbours_ang": "4 Mo at 2.087", "bader_charge_e": -1.41}, {"element": "C", "depth_ang": 0.05, "neighbours_ang": "1 C at 1.505, 4 Mo at 2.169", "bader_charge_e": -0.99}, {"element": "Mo", "depth_ang": 0.68, "neighbours_ang": "1 C at 2.087, 2 C at 2.166, 1 C at 2.173, 1 C at 2.256", "bader_charge_e": 1.19}, {"element": "C", "depth_ang": 1.43, "neighbours_ang": "4 Mo at 2.173, 2 Mo at 2.212", "bader_charge_e": -1.37}, {"element": "C", "depth_ang": 1.46, "neighbours_ang": "4 Mo at 2.163, 2 Mo at 2.205", "bader_charge_e": -1.4}], "structure": {"cell_ang": [[5.636, 0.0, 0.0], [0.0, 5.823, 0.0], [0.0, 0.0, 30.2]], "atoms_ang": ["C -1.409 2.912 7.346", "C -1.409 2.912 8.851", "C 1.409 0.000 7.296", "C 1.409 2.912 8.721", "Mo 0.028 -1.411 7.971", "Mo 0.028 1.412 7.971", "Mo 2.791 -1.411 7.971", "Mo 2.791 1.412 7.971", "C -1.409 0.000 8.760", "C -1.409 1.456 11.303", "C 1.409 -1.433 11.266", "C 1.409 1.433 11.266", "Mo 0.019 -2.911 10.442", "Mo -0.021 0.000 10.473", "Mo 2.799 -2.911 10.442", "Mo 2.839 0.000 10.473", "C -1.409 -1.455 11.303", "C -1.409 0.000 13.815", "C 1.409 -2.911 13.815", "C 1.409 0.000 13.815", "Mo 0.000 -4.367 12.974", "Mo 0.000 -1.455 12.974", "Mo 2.818 -4.367 12.974", "Mo 2.818 -1.455 12.974", "C -1.409 -2.911 13.815", "C -1.409 -1.455 16.336", "C 1.409 -4.367 16.336", "C 1.409 -1.455 16.336", "Mo 0.000 -5.823 15.496", "Mo 0.000 -2.911 15.496", "Mo 2.818 -5.823 15.496", "Mo 2.818 -2.911 15.496", "C -1.409 -4.367 16.336", "C -1.409 -2.911 18.857", "C 1.409 -5.823 18.846", "C 1.409 -2.911 18.860", "Mo 0.000 -7.278 18.018", "Mo 0.000 -4.368 18.018", "Mo 2.818 -7.278 18.018", "Mo 2.818 -4.368 18.018", "C -1.409 -5.823 18.853", "C -1.409 -4.358 21.402", "C 1.409 -7.265 21.352", "C 1.409 -4.380 21.352", "Mo -0.005 -8.734 20.538", "Mo -0.005 -5.823 20.529", "Mo 2.823 -8.734 20.538", "Mo 2.823 -5.823 20.529", "C -1.409 -7.288 21.402", "C -1.409 -5.823 23.718", "C 1.409 -8.734 23.683", "C 1.409 -5.823 23.551", "Mo 0.028 -10.213 23.043", "Mo 0.028 -7.256 23.043", "Mo 2.791 -10.213 23.043", "Mo 2.791 -7.256 23.043"]}}, "run_times": ["r²SCAN relaxation of the crystal, in VASP (2 atoms): 367 s on 16 vCPUs (Intel Xeon).", "a search of cuts and their faces on the learned potential PET-MAD (14 atoms): 126 s on 16 vCPUs (Intel Xeon).", "r²SCAN relaxation of a slab, in VASP, 2 runs (14 atoms): 513 to 957 s each on 16 vCPUs (AMD EPYC).", "r²SCAN trial of moments, in VASP (14 atoms): 974 s on 16 vCPUs (AMD EPYC).", "r²SCAN relaxation of a slab, from a shake, in VASP (14 atoms): 1,208 s on 16 vCPUs (AMD EPYC).", "r²SCAN single point of the closed cell, in VASP (14 atoms): 785 s on 16 vCPUs (Intel Xeon).", "r²SCAN single point of a slab, in VASP, 2 runs (14 atoms): 674 to 1,788 s each on 16 vCPUs (AMD EPYC).", "r²SCAN single point of a partly opened cut, in VASP, 11 runs (14 atoms): 361 to 1,046 s each on 16 vCPUs (AMD EPYC, Intel Xeon).", "PBEsol relaxation of the crystal, in VASP (2 atoms): 61 s on 16 vCPUs (AMD EPYC).", "PBEsol single point of the closed cell, in VASP (14 atoms): 856 s on 16 vCPUs (Intel Xeon).", "PBEsol single point of a slab, in VASP, 2 runs (14 atoms): 278 to 475 s each on 16 vCPUs (Intel Xeon).", "PBEsol single point of a partly opened cut, in VASP (14 atoms): 280 s on 16 vCPUs (AMD EPYC).", "RPBE relaxation of the crystal, in VASP (2 atoms): 98 s on 16 vCPUs (Intel Xeon).", "RPBE single point of the closed cell, in VASP (14 atoms): 417 s on 16 vCPUs (AMD EPYC).", "RPBE single point of a slab, in VASP, 2 runs (14 atoms): 389 to 392 s each on 16 vCPUs (AMD EPYC).", "RPBE single point of a partly opened cut, in VASP (14 atoms): 273 s on 16 vCPUs (AMD EPYC).", "r²SCAN+rVV10 single point of the closed cell, in VASP (14 atoms): 723 s on 16 vCPUs (AMD EPYC).", "r²SCAN+rVV10 single point of a slab, in VASP, 2 runs (14 atoms): 655 to 1,163 s each on 16 vCPUs (AMD EPYC).", "r²SCAN+rVV10 single point of a partly opened cut, in VASP (14 atoms): 509 s on 16 vCPUs (AMD EPYC).", "a search of faces in a wider cell on the learned potential PET-MAD, 8 runs (28 to 56 atoms): 339 to 2,932 s each on 16 vCPUs (AMD EPYC, Intel Xeon).", "r²SCAN relaxation of a slab, in VASP, 4 runs (28 to 56 atoms): 348 to 3,214 s each on 32 vCPUs (AMD EPYC, Intel Xeon).", "r²SCAN trial of moments, in VASP, 2 runs (56 atoms): 5,001 to 5,463 s each on 32 vCPUs (AMD EPYC, Intel Xeon).", "r²SCAN single point of a slab, in VASP, 2 runs (56 atoms): 4,299 to 4,759 s each on 32 vCPUs (AMD EPYC).", "PBEsol single point of a slab, in VASP, 2 runs (56 atoms): 3,217 to 4,456 s each on 32 vCPUs (Intel Xeon).", "RPBE single point of a slab, in VASP, 2 runs (56 atoms): 2,531 to 4,210 s each on 32 vCPUs (AMD EPYC).", "r²SCAN+rVV10 single point of a slab, in VASP, 2 runs (56 atoms): 7,015 to 8,032 s each on 32 vCPUs (Intel Xeon).", "r²SCAN phonons and stiffness of the unstrained crystal, in VASP (32 atoms): 3,081 s on 32 vCPUs (AMD EPYC)."]}